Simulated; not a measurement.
{"series": "Substitutes for In, and its vacancy, at the Lomer edge dislocation (P core) in InP", "what_changes": "the defect", "about": "These values are gathered from the members' own records, and the series may have further members that aren't given here. A pair of members is compared in the methods that have both. The methods disagree on it if two put it in opposite orders, each by more than any stated margin, and it's otherwise too close to tell if one is within that margin. Signs are counted likewise. A percentage is null where the mean size is within the margin. Agreement between methods doesn't show that they're right.", "quantities": [{"quantity": "the binding energy at the best place found, with the Fermi level at mid-gap unless a note says otherwise, in eV (positive for attraction)", "methods_and_checks": ["Plane-wave PAW DFT, on periodic arrays of dislocations 1 to 4 nm apart. r²SCAN relaxed the structures, and the other methods are single points. This kind of calculation missed its small check against measurements. In Si, r²SCAN binds neutral O 44% and neutral B 90% more strongly than measured, and neutral Au 53% more weakly, though measurements average over sites. A weaker check of sites, mostly against images of nitride alloys, passed with 9 of 10: in eight cases in GaN, AlN and diamond (four from one experiment) r²SCAN puts the solute on the observed side of the core, as its size alone would, and in GaN it picks the dislocation that gathers more Al, but not the one that gathers more Mg. Binding energies in other hosts, and the charge levels, are unchecked."], "members": [{"member": "vacancy", "note": "Its charge is +1 at the core and +1 in the perfect crystal. Its record lists doubts.", "r²SCAN": 2.23, "HSE06": 2.28, "dielectric-dependent r²SCAN hybrid": 2.28}, {"member": "Be", "note": "Its charge is −1 at the core and −1 in the perfect crystal. Its record lists doubts.", "r²SCAN": 0.88, "dielectric-dependent r²SCAN hybrid": 0.91}, {"member": "B", "note": "Its record lists doubts.", "r²SCAN": 1.47, "HSE06": 1.55, "dielectric-dependent r²SCAN hybrid": 1.52}, {"member": "C", "note": "Its charge is +1 at the core and +1 in the perfect crystal. The guest has left its site and is bonded to In, as when it changes places with a neighbour, both at the core and in the perfect crystal. Its record lists doubts.", "r²SCAN": 2.03, "HSE06": 2.14, "dielectric-dependent r²SCAN hybrid": 2.12}, {"member": "Mg", "note": "Its charge is −1 at the core and −1 in the perfect crystal. Its record lists doubts.", "r²SCAN": 0.6}, {"member": "Al", "note": "Its record lists doubts.", "r²SCAN": 0.48, "HSE06": 0.49, "dielectric-dependent r²SCAN hybrid": 0.49}, {"member": "Si", "note": "Its charge is +1 at the core and +1 in the perfect crystal. Its record lists doubts."}, {"member": "P", "note": "Its charge is +2 at the core and +2 in the perfect crystal. Its record lists doubts."}, {"member": "Ti", "note": "Its charge is +1 at the core and 0 in the perfect crystal. Its record lists doubts."}, {"member": "Cr", "note": "Its record lists doubts."}, {"member": "Mn", "note": "Its charge is −1 at the core and −1 in the perfect crystal. Its record lists doubts.", "dielectric-dependent r²SCAN hybrid": 0.5}, {"member": "Fe", "note": "Its charge is −1 at the core and −1 in the perfect crystal. Its record lists doubts.", "dielectric-dependent r²SCAN hybrid": 0.6}, {"member": "Ni", "note": "Its charge is −1 at the core and −1 in the perfect crystal. Its record lists doubts.", "r²SCAN": 0.89, "HSE06": 0.8, "dielectric-dependent r²SCAN hybrid": 0.83}, {"member": "Cu", "note": "Its charge is −1 at the core and −2 in the perfect crystal. Its record lists doubts.", "HSE06": 1.08, "dielectric-dependent r²SCAN hybrid": 1.07}, {"member": "Ga", "note": "Its record lists doubts.", "r²SCAN": 0.48, "HSE06": 0.48, "dielectric-dependent r²SCAN hybrid": 0.49}, {"member": "Ge", "note": "Its charge is +1 at the core and +1 in the perfect crystal. Its record lists doubts.", "r²SCAN": 0.6}, {"member": "As", "note": "Its charge is 0 at the core and +1 in the perfect crystal. Its record lists doubts.", "r²SCAN": 0.91, "dielectric-dependent r²SCAN hybrid": 0.9}, {"member": "Cd", "note": "Its charge is −1 at the core and −1 in the perfect crystal. Its record lists doubts."}, {"member": "Sn", "note": "Its charge is +1 at the core and +1 in the perfect crystal. Its record lists doubts.", "r²SCAN": 0.13, "HSE06": 0.13, "dielectric-dependent r²SCAN hybrid": 0.12}, {"member": "Au", "note": "Its charge is −2 at the core and −1 in the perfect crystal. Its record lists doubts."}]}]}